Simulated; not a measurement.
{"formula": "Y2MgAl2", "space_group": "P4/mbm", "property": "relaxed structure and formation energy", "method": {"name": "r²SCAN", "program": "dft", "known_error": "On alloys and other crystals with few anions or none in our tests, it missed measured formation enthalpies by 0.05 eV per atom and volumes by 1.5% on average. Its competing phases and elements may have used any of our builds. Put on one zero, their energies agreed within 0.13 meV per atom in nine of ten, but about one magnetic run in fifty ended in another state."}, "notes": ["A learned potential took the relaxation's first steps, and DFT finished it. No distortion of lower symmetry was looked for, except any that an order of spins or orbitals brings, so the crystal may be unstable against one.", "The hull is built from a list of measured and predicted phases of these elements, in the same method. Most of those were relaxed by a learned potential and then loosely by DFT, which in a few left the potential's cell as it was.", "In our tests the cohesive energies of 22 transition metals missed by 0.4 eV per atom on average, and a compound carries its elements' errors in proportion.", "The states at the Fermi level are averaged over about 0.1 eV.", "The formation energy is relative to hcp Y (ferromagnetic in r²SCAN, unlike the real metal; the moments lower that metal by about 40 meV per Y atom), hcp Mg and fcc Al.", "Our list of phases has no other structure of this formula, so none was compared."], "structure": {"cell": {"a": 7.416, "c": 4.462}, "sites": [["Y", "4g", 0.1705, 0.6705, 0], ["Mg", "2b", 0, 0, 0.5], ["Al", "4h", 0.374, 0.874, 0.5]], "relaxed_in": "r²SCAN", "before_relaxation": {"source": "a calculated one from the Alexandria database", "space_group": "P4/mbm", "cell": {"a": 7.41, "c": 4.462}, "sites": [["Y", "4g", 0.1702, 0.6702, 0], ["Mg", "2b", 0, 0, 0.5], ["Al", "4h", 0.3735, 0.8735, 0.5]]}}, "values": {"formation_energy_eV_per_atom": -0.397, "energy_above_hull_meV_per_atom": 14, "cohesive_energy_eV_per_atom": 3.82, "band_gap_eV": 0.0, "states_at_fermi_level_per_eV_per_atom": 0.63, "unenhanced_sommerfeld_coefficient_mJ_per_K2_per_mol_of_atoms": 1.48, "density_g_per_cm3": 3.47, "volume_Å3_per_atom": 24.54, "magnetic_order": "none", "dimensions_of_bonding": 3, "is_polar": false, "nearest_neighbours_Å": {"Al–Al": 2.64, "Mg–Al": 2.93, "Y–Al": 3.09}, "neighbours": {"Y": "6 Al (2 at 3.09 and 4 at 3.15 Å), 4 Mg at 3.54 Å and 1 Y at 3.58 Å", "Mg": "4 Al at 2.93 Å and 8 Y at 3.54 Å [cuboctahedron]", "Al": "1 Al at 2.64 Å, 2 Mg at 2.93 Å and 6 Y (2 at 3.09 and 4 at 3.15 Å)"}, "lowest_mixture_of_other_formulas": [{"formula": "Y2MgAl", "space_group": "Fm-3m", "share_of_atoms": 0.4, "formation_energy_eV_per_atom": -0.319, "structure_is_from": "the Materials Project"}, {"formula": "YAl2", "space_group": "Fd-3m", "share_of_atoms": 0.3, "formation_energy_eV_per_atom": -0.581, "structure_is_from": "the Materials Project"}, {"formula": "YMgAl", "space_group": "P-62m", "share_of_atoms": 0.3, "formation_energy_eV_per_atom": -0.364, "structure_is_from": "the Materials Project"}], "energy_above_that_mixture_meV_per_atom": 14}, "notes_on_the_results": {"notes": ["The relaxed crystal is itself among the listed phases, one from Alexandria.", "No lower state came from starting with parallel or opposed spins."]}, "run_times": {"relaxation_and_ground_state": ["The learned potential PET-MAD, first guess at the structure, which DFT may not use (10 atoms): 10 s on 4 vCPUs (AMD EPYC).", "r²SCAN single point, 10 runs: from 7 s (10 atoms, 128 k-points, light settings) to 30 s (10 atoms, 128 k-points, spin-polarised, light settings) on 4 vCPUs, summing to 2.5 min.", "r²SCAN single point (20 atoms, 64 k-points, spin-polarised, light settings): 12 s on 16 vCPUs (AMD EPYC).", "r²SCAN relaxation, 2 runs (10 atoms): 8 s (160 k-points, 5 steps) and 9 s (350 k-points, 4 steps) on 16 vCPUs (AMD EPYC).", "r²SCAN single point with band energies (10 atoms, 180 k-points, bands at 118 k-points): 7 s on 16 vCPUs (AMD EPYC).", "Together these used 20 vCPU-minutes."]}}